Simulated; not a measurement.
{"formula": "LiCuCdF6", "space_group": "P-31c", "property": "relaxed structure and formation energy", "method": {"name": "r²SCAN", "program": "dft", "known_error": "On oxides and halides in our tests, it missed measured formation enthalpies by 0.07 eV per atom and volumes by 1% on average. Its competing phases and elements may have used any of our builds. Put on one zero, their energies agreed within 0.13 meV per atom in nine of ten, but about one magnetic run in fifty ended in another state."}, "notes": ["A learned potential took the relaxation's first steps, and DFT finished it. No distortion of lower symmetry was looked for, except any that an order of spins or orbitals brings, so the crystal may be unstable against one.", "The hull is built from a list of measured and predicted phases of these elements, in the same method. Most of those were relaxed by a learned potential and then loosely by DFT, which in a few left the potential's cell as it was.", "In our tests the cohesive energies of 22 transition metals missed by 0.4 eV per atom on average, and a compound carries its elements' errors in proportion.", "Through its 6 F, Li shares edges with 3 Cu, and corners with 6 Cd. Through its 6 F, Cu shares edges with 3 Li, and corners with 6 Cd. Through its 6 F, Cd shares corners with 6 Li and 6 Cu.", "The formation energy is relative to bcc Li, fcc Cu, hcp Cd and F₂ molecules.", "Our list of phases has no other structure of this formula, so none was compared.", "r²SCAN can choose the wrong magnetic order, or give one to a crystal that really has none."], "caution": "Some of these results are doubtful; see the notes after them.", "values": {"formation_energy_eV_per_atom": -2.311, "energy_above_hull_meV_per_atom": 0, "cohesive_energy_eV_per_atom": 3.62, "band_gap_eV": 2.01, "gap_is_direct": false, "least_direct_gap_eV": 2.03, "density_g_per_cm3": 4.7, "volume_Å3_per_atom": 11.65, "magnetic_order": "antiferromagnetic", "kind_of_order_is_decided_in_this_method": true, "net_moment_μB_per_formula_unit": 0.0, "dimensions_of_bonding": 3, "is_polar": false, "nearest_neighbours_Å": {"Cu–F": 1.89, "Li–F": 1.99, "Cd–F": 2.24}, "neighbours": {"Li": "6 F at 1.99 Å [LiF₆ octahedron, angles 80 to 94°]", "Cu": "6 F at 1.89 Å [CuF₆ octahedron, angles 85 to 92°]", "Cd": "6 F at 2.24 Å [CdF₆ octahedron]", "F": "1 Cu at 1.89 Å, 1 Li at 1.99 Å and 1 Cd at 2.24 Å"}, "shortest_distances_of_other_pairs_Å": {"Li–Cu": 2.91, "Li–Cd": 3.76, "Cu–Cd": 3.76}, "lowest_mixture_of_other_formulas": [{"formula": "LiCuF4", "space_group": "P2_1/c", "share_of_atoms": 0.667, "formation_energy_eV_per_atom": -2.191, "structure_is_from": "the Materials Project"}, {"formula": "CdF2", "space_group": "Fm-3m", "share_of_atoms": 0.333, "formation_energy_eV_per_atom": -2.495, "structure_is_from": "the Materials Project"}], "energy_above_that_mixture_meV_per_atom": -19}, "structure": {"cell": {"a": 5.038, "c": 9.539}, "sites": [["Li", "2c", "1/3", "2/3", 0.25], ["Cu", "2d", "2/3", "1/3", 0.25], ["Cd", "2b", 0, 0, 0], ["F", "12i", 0.0153, 0.3653, 0.6387]], "relaxed_in": "r²SCAN", "before_relaxation": {"source": "a calculated one from the Alexandria database", "space_group": "P-31c", "cell": {"a": 5.147, "c": 9.666}, "sites": [["Li", "2c", "1/3", "2/3", 0.25], ["Cu", "2d", "2/3", "1/3", 0.25], ["Cd", "2b", 0, 0, 0], ["F", "12i", 0.0151, 0.3645, 0.6382]]}}, "notes_on_the_results": {"notes": ["The relaxed crystal is itself among the listed phases, one from Alexandria.", "The band gap is indirect, from a point near k = (0.34, 0.32, 0.18) to M. The least direct gap lies at a point near k = (0.34, 0.31, 0.18). Here k is in the reciprocal axes of the conventional cell.", "Without a U, the gap in r²SCAN of a compound with moments on an open d shell can be several times too narrow."]}, "run_times": {"relaxation_and_ground_state": ["The learned potential PET-MAD, first guess at the structure, which DFT may not use (18 atoms): 13 s on 4 vCPUs (Intel Xeon).", "r²SCAN single point, 5 runs: from 6 s (18 atoms, 32 k-points, light settings) to 15 s (18 atoms, 32 k-points, spin-polarised, light settings) on 4 vCPUs (Intel Xeon), summing to 55 s.", "r²SCAN single point, 5 runs (spin-polarised): from 7 s (36 atoms, 16 k-points, light settings) to 21 s (18 atoms, 256 k-points) on 16 vCPUs (Intel Xeon), summing to 62 s.", "r²SCAN relaxation (18 atoms, 48 k-points, spin-polarised, 5 steps): 8 s on 16 vCPUs (Intel Xeon).", "r²SCAN single point with band energies, 3 runs (18 atoms, 256 k-points, spin-polarised): from 17 s (bands at 25 k-points) to 29 s (bands at 52 k-points) on 16 vCPUs (Intel Xeon), summing to 66 s.", "Together these used 41 vCPU-minutes."]}}